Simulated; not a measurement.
{"formula": "Sc2RuCu", "space_group": "P4/mmm", "property": "Bader charges", "method": {"name": "r²SCAN, with Bader's analysis of the density", "program": "our DFT code", "known_error": "In our tests on over 100 crystals, our DFT code's and VASP's mean charges of an element differed by 0.01 e in the median, and by about 0.3 e at most, in perchlorates, where our DFT code's match a calculation with all the electrons."}, "notes": ["A Bader charge is not an oxidation state: in a salt it's usually smaller, and in an alloy it also counts how the atoms share the space.", "Our own script averages the atoms' charges, and gives any maximum of the density on a bond between two like atoms of a non-metal or metalloid to those atoms.", "Electrons between the atoms, as in an electride, count as an atom's unless the density has a maximum there."], "caution": "The crystal's structure or ground state is in some doubt; see the notes after the results.", "structure": {"cell": {"a": 3.227, "c": 6.42}, "sites": [["Sc", "2g", 0, 0, 0.2395], ["Ru", "1c", 0.5, 0.5, 0], ["Cu", "1d", 0.5, 0.5, 0.5]], "relaxed_in": "r²SCAN", "starting_structure": "a calculated one from the Open Quantum Materials Database"}, "values": {"mean_charges_e": {"Sc": 1.49, "Ru": -1.75, "Cu": -1.23}, "mean_basin_volumes_Å3": {"Sc": 10.8, "Ru": 23.9, "Cu": 21.3}}, "ground_state": {"method": "r²SCAN", "program": "our DFT code", "energy_above_hull_meV_per_atom": 0, "magnetic_order": "none"}, "notes_on_the_results": {"notes": ["The remaining notes are on the crystal's structure and ground state.", "Learned potentials relaxed some other structures of this formula and put them higher, and DFT didn't calculate them, so one may still be lower."]}, "run_times": {"this_property": ["Our DFT code, r²SCAN single point with Bader charges (4 atoms, 3,150 k-points): 19 s on 4 vCPUs (AMD EPYC)."]}}